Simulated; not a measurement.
{"material": "amorphous Hf₅₆Ba₄₄ oxide", "family": "amorphous high-κ oxides", "design": {"base": "Hf", "second": "Ba", "second_percent": 44, "third": null, "third_percent": 0, "fourth": null, "fourth_percent": 0, "nitrogen": 0}, "nominal_atomic_percent": {"Ba": 17.19, "Hf": 21.88, "O": 60.94}, "method": "One cell of this glass, which learned potentials quenched from the melt and DFT then relaxed. One cell's values scatter about the glass's. Springs kept the hot anions from pairing. So fast a quench leaves more disorder than a real glass has, and the composition may really crystallise or unmix. VASP then calculated the cells in r²SCAN+rVV10 at one k-point, without spin. A cell counts as relaxed if no force is over 0.15 eV/Å. A learned potential proposes how the ions follow a strain or a field, and directions in which it slides are pinned. That can leave one cell's modulus a fifth too high. The moduli are Voigt's averages, an upper bound. Neighbours are counted within 1.32 times the cation's usual distance to its three nearest anions, and their means are over the cations. The mean bond length averages each kind of bond's median. The formation energy is from the elements' crystals and molecules, whose runs had their own cutoff and k-meshes, with no correction. The electrons' responses are plain r²SCAN's. The spectrum is of independent electrons on a finer mesh, with the empty bands raised by HSE06's shift. Tauc's line is fitted where α is 30,000 to 200,000 per cm, and no gap is given where it ends well below the cells' lowest transitions. The index is at 633 nm, from ε∞ in a finite field, with that spectrum's dispersion.", "check_against_measurements": {"summary": "Against measurements on dense films and bulk glasses of oxides and oxynitrides, this method's mean error, and its root-mean-square error in a change, were: density 1% low and 5% (45 cases); Young's modulus 18% low and 21% (29 cases); index 1% high and 3% (34 cases); dielectric constant κ 3% low and 37% (76 cases); Tauc gap 13% low and 23% (31 cases, and 1 with no value). Over amorphous materials of all sorts, they were 1% high and 2% for 50 bond lengths, and 1% high and 13% for 53 coordination numbers. No formation energy or thermal conductivity was compared.", "properties": {"density": {"bar": "met", "least_change_taken_as_resolved": "12%"}, "Young's modulus": {"bar": "missed, with an error in a change of 21% (23% among films), against a bar of 11% and 64% for predicting no change", "least_change_taken_as_resolved": "26%"}, "refractive index": {"bar": "missed, with an error in a change of 4.1% among films, against a bar of 3.5% and 19% for predicting no change", "least_change_taken_as_resolved": "7%"}, "dielectric constant κ": {"bar": "missed, with an error in a change of 37% (45% among films), against a bar of 15% and 90% for predicting no change", "least_change_taken_as_resolved": "57%"}, "Tauc gap": {"bar": "missed, with an error in a change of 23%, against a bar of 9% and 39% for predicting no change", "least_change_taken_as_resolved": "26%"}, "mean bond length": {"bar": "missed, with an error in a change of 2.7% among films, against a bar of 2% and 22% for predicting no change", "least_change_taken_as_resolved": "4%"}, "mean coordination number": {"bar": "missed, with an error in a change of 13% (15% among films), against a bar of 10% and 69% for predicting no change", "least_change_taken_as_resolved": "17%"}}}, "atoms_in_the_cell": {"Ba": 17, "Hf": 22, "O": 61}, "density_g_per_cm3": 7.405, "youngs_modulus_gpa": 78.912, "mean_coordination": 6.538, "mean_bond_length_angstrom": 2.433, "formation_energy_ev_per_atom": -3.556, "static_dielectric_constant": 16.915, "refractive_index": 1.948, "tauc_gap_ev": 5.507, "bulk_modulus_gpa": 78.923, "shear_modulus_gpa": 29.592, "electronic_dielectric_constant": 3.689, "hse06_gap_between_levels_at_gamma_ev": 5.015, "failures": [], "structure_from_the_learned_potential": {"cubic_cell_side_angstrom": 11.783, "positions_angstrom": {"Ba": [[10.08, 0.241, 3.298], [11.664, 4.345, 4.263], [9.93, 9.504, 0.016], [3.899, 9.482, 8.506], [4.224, 1.501, 9.534], [4.491, 8.139, 2.72], [1.828, 1.343, 2.318], [5.322, 4.337, 11.488], [0.598, 0.073, 10.427], [6.293, 1.853, 2.123], [2.702, 6.621, 6.227], [6.52, 5.266, 7.484], [5.959, 0.034, 5.626], [8.051, 6.101, 2.815], [11.665, 7.349, 8.976], [8.187, 9.209, 8.368], [11.647, 3.729, 8.34]], "Hf": [[11.284, 6.261, 0.574], [9.695, 6.372, 6.322], [8.147, 2.849, 5.086], [6.615, 7.662, 11.363], [7.349, 9.884, 2.535], [2.056, 10.054, 4.602], [10.468, 3.162, 0.939], [8.342, 2.271, 10.424], [6.915, 11.362, 11.334], [8.583, 5.522, 10.227], [4.989, 4.708, 4.047], [1.187, 8.997, 1.534], [9.518, 1.139, 7.184], [5.977, 8.236, 5.857], [1.637, 3.804, 11.272], [2.736, 5.203, 1.912], [10.829, 8.482, 3.977], [3.842, 10.784, 0.512], [1.803, 0.525, 6.898], [3.395, 2.703, 5.627], [2.68, 7.364, 11.072], [11.167, 10.215, 6.857]], "O": [[4.812, 5.263, 2.115], [2.427, 7.454, 9.135], [8.171, 11.166, 1.193], [9.989, 5.01, 1.6], [2.714, 10.258, 2.446], [4.397, 4.34, 6.08], [2.189, 3.045, 9.594], [11.128, 7.871, 1.922], [3.945, 1.322, 6.871], [9.272, 11.029, 6.698], [6.987, 8.219, 1.603], [1.506, 10.209, 6.651], [11.581, 5.661, 6.632], [1.518, 2.59, 6.237], [0.655, 7.848, 11.533], [7.755, 1.185, 3.971], [6.067, 9.829, 7.087], [11.586, 0.524, 7.31], [5.547, 6.562, 4.528], [2.935, 0.615, 0.128], [7.315, 5.836, 0.158], [7.082, 6.902, 9.572], [8.892, 2.033, 0.613], [3.612, 8.968, 5.156], [4.681, 7.744, 11.379], [5.025, 10.92, 10.637], [10.956, 9.797, 8.809], [0.256, 2.372, 11.721], [2.41, 0.002, 8.693], [4.885, 7.273, 7.182], [2.948, 3.34, 1.056], [7.436, 9.415, 10.862], [2.763, 4.951, 3.924], [9.795, 6.937, 11.105], [3.023, 5.421, 11.428], [6.322, 9.589, 4.212], [7.606, 1.958, 6.741], [2.558, 9.436, 11.632], [11.148, 2.413, 2.649], [6.818, 3.886, 3.839], [8.192, 0.197, 9.966], [6.412, 1.641, 11.288], [0.776, 4.855, 1.498], [9.659, 3.909, 10.811], [9.184, 9.401, 3.221], [2.472, 7.192, 1.538], [10.6, 8.346, 6.242], [7.764, 7.433, 6.319], [5.618, 10.899, 1.569], [9.735, 2.062, 8.899], [11.55, 10.361, 4.709], [0.321, 5.245, 10.688], [4.316, 2.571, 3.885], [0.121, 10.627, 1.184], [8.744, 4.713, 5.666], [1.108, 8.469, 3.641], [10.007, 2.175, 5.54], [10.176, 6.626, 4.301], [2.386, 0.262, 4.885], [9.368, 5.908, 8.359], [7.265, 3.879, 9.721]]}}, "structure_relaxed_by_dft": {"cubic_cell_side_angstrom": 11.752, "positions_angstrom": {"Ba": [[10.058, 0.234, 3.252], [11.63, 4.302, 4.287], [9.919, 9.489, 11.73], [3.884, 9.463, 8.493], [4.227, 1.489, 9.51], [4.491, 8.098, 2.71], [1.812, 1.348, 2.299], [5.308, 4.335, 11.447], [0.589, 0.076, 10.392], [6.275, 1.852, 2.104], [2.679, 6.569, 6.266], [6.507, 5.254, 7.456], [5.895, 0.038, 5.595], [8.037, 6.111, 2.855], [11.619, 7.321, 8.95], [8.171, 9.169, 8.338], [11.61, 3.713, 8.316]], "Hf": [[11.248, 6.254, 0.578], [9.669, 6.364, 6.3], [8.133, 2.823, 5.065], [6.596, 7.639, 11.343], [7.339, 9.87, 2.537], [2.072, 10.033, 4.587], [10.445, 3.174, 0.929], [8.318, 2.261, 10.402], [6.895, 11.322, 11.309], [8.55, 5.505, 10.2], [4.981, 4.682, 4.034], [1.186, 8.977, 1.537], [9.485, 1.125, 7.171], [5.932, 8.224, 5.842], [1.634, 3.798, 11.234], [2.719, 5.176, 1.905], [10.814, 8.467, 3.979], [3.835, 10.757, 0.514], [1.808, 0.531, 6.878], [3.354, 2.702, 5.581], [2.661, 7.349, 11.046], [11.146, 10.201, 6.842]], "O": [[4.784, 5.277, 2.114], [2.416, 7.417, 9.104], [8.175, 11.128, 1.178], [9.949, 5.017, 1.602], [2.727, 10.233, 2.445], [4.385, 4.32, 6.056], [2.203, 3.059, 9.544], [11.108, 7.863, 1.922], [3.902, 1.338, 6.857], [9.249, 10.986, 6.68], [6.968, 8.207, 1.602], [1.521, 10.191, 6.63], [11.567, 5.668, 6.636], [1.473, 2.587, 6.2], [0.643, 7.846, 11.499], [7.724, 1.154, 3.963], [6.048, 9.813, 7.076], [11.55, 0.53, 7.292], [5.525, 6.543, 4.531], [2.929, 0.618, 0.116], [7.302, 5.815, 0.171], [7.045, 6.869, 9.551], [8.862, 2.034, 0.636], [3.64, 8.954, 5.151], [4.659, 7.733, 11.349], [5.006, 10.883, 10.602], [10.944, 9.781, 8.795], [0.259, 2.36, 11.678], [2.396, 0.003, 8.679], [4.865, 7.257, 7.189], [2.954, 3.321, 1.045], [7.417, 9.385, 10.823], [2.741, 4.871, 3.917], [9.765, 6.922, 11.074], [3.01, 5.41, 11.413], [6.296, 9.556, 4.198], [7.578, 1.954, 6.728], [2.546, 9.414, 11.604], [11.117, 2.411, 2.638], [6.814, 3.879, 3.815], [8.171, 0.189, 9.929], [6.401, 1.634, 11.252], [0.761, 4.82, 1.468], [9.635, 3.895, 10.78], [9.162, 9.363, 3.23], [2.444, 7.172, 1.537], [10.565, 8.334, 6.229], [7.738, 7.412, 6.287], [5.621, 10.877, 1.557], [9.718, 2.044, 8.886], [11.541, 10.347, 4.697], [0.316, 5.239, 10.653], [4.332, 2.547, 3.866], [0.118, 10.621, 1.217], [8.74, 4.696, 5.63], [1.126, 8.444, 3.651], [9.985, 2.161, 5.521], [10.177, 6.603, 4.292], [2.409, 0.28, 4.859], [9.326, 5.9, 8.329], [7.243, 3.869, 9.688]]}}, "run_times": ["melt and quench on the learned potential PET-MAD-S 1.6 (with VASP's single points, to correct its pressure), 6 runs (100 to 102 atoms): 8,774 to 12,911 s each on 4 vCPUs (AMD EPYC, Intel Xeon).", "r²SCAN+rVV10 relaxation in VASP, 6 runs (100 to 102 atoms): 360 to 2,028 s each on 16 vCPUs (AMD EPYC, Intel Xeon).", "r²SCAN response to a field in VASP, 4 runs (100 to 102 atoms): 1,138 to 2,937 s each on 16 vCPUs (AMD EPYC, Intel Xeon).", "r²SCAN+rVV10 force constants in VASP, 4 runs (100 to 102 atoms): 730 to 1,055 s each on 16 vCPUs (AMD EPYC, Intel Xeon).", "r²SCAN+rVV10 elastic constants in VASP, 6 runs (100 to 102 atoms): 1,299 to 3,896 s each on 16 vCPUs (AMD EPYC, Intel Xeon).", "HSE06 levels in VASP, 4 runs (100 to 102 atoms): 259 to 364 s each on 16 vCPUs (AMD EPYC, Intel Xeon).", "r²SCAN optical spectrum in VASP, 4 runs (100 to 102 atoms): 674 to 1,482 s each on 16 vCPUs (AMD EPYC, Intel Xeon)."]}